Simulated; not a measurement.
{"material": "amorphous As₁₈Ge₁₄Se₆₈", "family": "selector and phase-change alloys", "design": {"base": "Se", "second": "Ge", "second_percent": 14, "third": "As", "third_percent": 18, "fourth": null, "fourth_percent": 0}, "nominal_atomic_percent": {"As": 18.0, "Ge": 14.0, "Se": 68.0}, "method": "One cell of this glass, which learned potentials quenched from the melt and DFT then relaxed. One cell's values scatter about the glass's. The melts were cooled under a load, which was chosen to bring six trial glasses near their measured densities. So fast a quench leaves more disorder than a real glass has, and the composition may really crystallise or unmix. VASP then calculated the cells in r²SCAN+rVV10 at one k-point, without spin. A cell counts as relaxed if no force is over 0.15 eV/Å. A learned potential proposes how the ions follow a strain or a field, and directions in which it slides are pinned. That can leave one cell's modulus a fifth too high. The moduli are Voigt's averages, an upper bound. Neighbours are counted within 0.4 Å of the sum of their covalent radii but not across four-membered rings, and their means are over the atoms. The mean bond length averages each kind of bond's median. The formation energy is from the elements' crystals and molecules, whose runs had their own cutoff and k-meshes, with no correction. The electrons' responses are plain r²SCAN's. The spectrum is of independent electrons on a finer mesh, with the empty bands raised by HSE06's shift. Tauc's line is fitted where α is 100,000 to 400,000 per cm. The index is at 1550 nm, from that spectrum alone. The index leaves out the defects' absorption, below the Tauc gap or under 0.25 eV in r²SCAN. A nearly gapless cell's index can be a fifth from the others'.", "check_against_measurements": {"summary": "Against measurements on chalcogenide films and glasses, this method's mean error, and its root-mean-square error in a change, were: density 3% low and 4% (32 cases, and 1 with no value); Young's modulus 14% low and 20% (32 cases); index 7% high and 11% (18 cases); dielectric constant κ 4% high and 24% (8 cases, and 2 with no value); Tauc gap 22% low and 29% (27 cases). Over amorphous materials of all sorts, they were 1% high and 2% for 50 bond lengths, and 1% high and 13% for 53 coordination numbers. Between like materials the Tauc gap did no better than predicting no change. There were too few cases to judge dielectric constant κ. No formation energy or thermal conductivity was compared.", "properties": {"density": {"bar": "met", "least_change_taken_as_resolved": "10%"}, "Young's modulus": {"bar": "missed, with an error in a change of 20%, against a bar of 13% and 44% for predicting no change", "least_change_taken_as_resolved": "22%"}, "refractive index": {"bar": "missed, with an error in a change of 11%, against a bar of 3.5% and 22% for predicting no change", "least_change_taken_as_resolved": "13%"}, "mean bond length": {"bar": "missed, with an error in a change of 2.7% among films, against a bar of 2% and 22% for predicting no change", "least_change_taken_as_resolved": "4%"}, "mean coordination number": {"bar": "missed, with an error in a change of 13% (15% among films), against a bar of 10% and 69% for predicting no change", "least_change_taken_as_resolved": "17%"}}, "failed": {"Tauc gap, between like materials": "an error in a change of 29%, against a bar of 9% and 24% for predicting no change"}}, "atoms_in_the_cell": {"As": 18, "Ge": 14, "Se": 68}, "density_g_per_cm3": 4.233, "youngs_modulus_gpa": 14.275, "mean_coordination": 2.46, "mean_bond_length_angstrom": 2.397, "formation_energy_ev_per_atom": -0.104, "static_dielectric_constant": 8.223, "refractive_index": 2.554, "tauc_gap_ev": 1.892, "bulk_modulus_gpa": 11.175, "shear_modulus_gpa": 5.545, "electronic_dielectric_constant": 6.36, "hse06_gap_between_levels_at_gamma_ev": 1.995, "failures": [], "structure_from_the_learned_potential": {"cubic_cell_side_angstrom": 14.486, "positions_angstrom": {"As": [[13.283, 8.148, 11.821], [5.106, 14.325, 5.163], [10.315, 3.969, 12.078], [0.539, 8.676, 5.927], [1.448, 0.205, 10.265], [12.813, 12.116, 13.512], [3.408, 3.248, 13.099], [8.152, 1.98, 14.182], [4.57, 8.836, 9.702], [3.854, 12.652, 1.475], [7.018, 1.33, 11.11], [4.476, 9.117, 13.138], [13.843, 1.481, 8.471], [14.068, 9.283, 2.474], [12.53, 1.757, 1.951], [4.348, 6.681, 3.634], [7.752, 1.631, 3.376], [10.641, 5.434, 8.622]], "Ge": [[1.698, 13.652, 13.897], [12.812, 4.041, 13.924], [7.935, 10.197, 4.833], [2.107, 3.107, 7.771], [6.567, 8.716, 1.489], [10.761, 0.864, 8.295], [8.153, 7.209, 6.634], [9.353, 7.291, 3.228], [13.46, 9.435, 8.635], [8.586, 13.154, 10.127], [9.876, 12.791, 3.263], [4.006, 3.471, 5.506], [10.891, 10.671, 11.014], [4.075, 6.048, 11.809]], "Se": [[3.177, 12.062, 3.785], [13.499, 13.001, 3.125], [11.775, 12.735, 4.68], [11.107, 9.486, 8.974], [9.367, 0.313, 2.082], [7.353, 9.419, 6.988], [8.222, 12.538, 4.962], [14.154, 10.775, 6.81], [2.77, 7.332, 10.299], [2.811, 0.315, 1.153], [11.207, 5.955, 2.574], [0.411, 8.34, 13.598], [6.218, 10.321, 14.244], [8.761, 2.127, 8.093], [12.365, 1.209, 6.581], [1.834, 2.516, 5.465], [6.023, 9.876, 3.473], [3.248, 9.802, 7.863], [14.079, 7.328, 7.722], [5.54, 1.891, 6.376], [0.04, 3.81, 8.598], [8.721, 6.186, 9.895], [4.622, 4.281, 3.382], [5.621, 0.564, 2.928], [7.632, 6.25, 4.506], [8.703, 7.824, 1.027], [14.284, 4.394, 12.11], [3.068, 14.263, 12.017], [10.066, 9.329, 4.272], [9.703, 3.946, 6.997], [13.28, 8.05, 4.367], [3.329, 12.101, 8.107], [3.643, 4.91, 7.383], [1.169, 2.519, 12.33], [8.008, 3.951, 12.782], [1.187, 12.637, 9.022], [6.36, 13.837, 9.781], [3.168, 1.25, 8.906], [2.724, 14.156, 4.762], [11.366, 9.277, 12.86], [12.105, 1.605, 10.109], [0.05, 9.886, 10.705], [1.976, 6.596, 3.222], [5.046, 6.903, 1.33], [2.809, 5.486, 13.732], [11.251, 5.776, 13.466], [11.844, 4.633, 4.392], [10.959, 2.617, 3.633], [10.127, 13.062, 8.31], [7.471, 3.254, 1.627], [10.539, 7.066, 6.859], [8.537, 11.011, 11.096], [11.298, 2.259, 13.537], [4.489, 3.869, 11.015], [13.577, 7.504, 0.886], [12.148, 12.679, 11.256], [10.156, 11.185, 1.497], [6.118, 0.928, 13.341], [13.854, 3.726, 1.537], [2.124, 11.447, 0.18], [14.216, 0.736, 3.324], [10.581, 12.727, 14.245], [13.915, 14.299, 13.691], [9.268, 0.455, 11.533], [4.367, 10.639, 11.271], [5.98, 7.346, 12.339], [7.004, 5.958, 8.313], [1.95, 8.913, 2.721]]}}, "structure_relaxed_by_dft": {"cubic_cell_side_angstrom": 14.478, "positions_angstrom": {"As": [[13.221, 8.107, 11.642], [5.001, 14.196, 5.266], [10.262, 3.877, 12.056], [0.647, 8.876, 5.708], [1.385, 0.294, 10.337], [12.767, 12.052, 13.499], [3.427, 3.305, 13.187], [8.054, 1.818, 14.088], [4.608, 8.931, 9.692], [3.724, 12.491, 1.658], [6.995, 1.311, 10.951], [4.56, 9.175, 13.111], [13.907, 1.582, 8.507], [14.126, 9.277, 2.179], [12.485, 1.728, 1.985], [4.357, 6.671, 3.666], [7.687, 1.538, 3.367], [10.71, 5.441, 8.735]], "Ge": [[1.668, 13.585, 13.911], [12.744, 4.013, 13.952], [7.949, 10.172, 4.915], [2.185, 3.166, 7.863], [6.578, 8.741, 1.554], [10.819, 0.868, 8.258], [8.196, 7.169, 6.719], [9.355, 7.259, 3.3], [13.503, 9.521, 8.474], [8.624, 13.11, 9.969], [9.836, 12.783, 3.322], [4.051, 3.449, 5.539], [10.888, 10.664, 10.902], [4.052, 6.119, 11.812]], "Se": [[2.761, 11.992, 3.903], [13.435, 13.005, 3.232], [11.689, 12.78, 4.787], [11.149, 9.534, 8.827], [9.317, 0.253, 2.057], [7.376, 9.376, 7.072], [8.21, 12.52, 5.057], [14.254, 10.925, 6.723], [2.758, 7.495, 10.391], [2.803, 0.197, 1.205], [11.236, 5.974, 2.619], [0.364, 8.271, 13.422], [6.287, 10.346, 14.291], [8.792, 2.077, 8.039], [12.449, 1.301, 6.593], [1.826, 2.631, 5.548], [6.027, 9.88, 3.553], [3.376, 10.042, 7.857], [14.218, 7.474, 7.472], [5.504, 1.786, 6.429], [0.143, 3.916, 8.713], [8.813, 6.32, 10.004], [4.665, 4.263, 3.418], [5.587, 0.41, 3.011], [7.639, 6.214, 4.581], [8.696, 7.799, 1.101], [14.255, 4.337, 12.164], [3.028, 14.234, 12.048], [10.076, 9.291, 4.362], [9.747, 3.992, 7.096], [13.348, 8.222, 4.197], [3.247, 12.312, 8.223], [3.81, 4.893, 7.445], [1.193, 2.501, 12.492], [7.923, 3.786, 12.673], [1.055, 12.729, 9.092], [6.443, 13.83, 9.489], [3.164, 1.235, 8.96], [2.616, 14.171, 4.781], [11.313, 9.21, 12.715], [12.123, 1.618, 10.103], [0.004, 9.901, 10.604], [1.972, 6.634, 3.263], [5.035, 6.948, 1.349], [2.768, 5.546, 13.728], [11.166, 5.729, 13.396], [11.862, 4.588, 4.4], [10.88, 2.626, 3.629], [10.285, 13.03, 8.251], [7.35, 3.082, 1.536], [10.589, 6.988, 6.884], [8.525, 10.964, 10.933], [11.227, 2.216, 13.598], [4.42, 3.926, 11.035], [13.55, 7.413, 0.724], [12.085, 12.696, 11.264], [10.174, 11.151, 1.598], [6.032, 0.819, 13.149], [13.814, 3.68, 1.557], [2.118, 11.353, 0.13], [14.162, 0.733, 3.412], [10.518, 12.611, 14.233], [13.882, 14.241, 13.68], [9.239, 0.404, 11.433], [4.525, 10.739, 11.257], [6.016, 7.347, 12.333], [7.095, 5.938, 8.468], [2.016, 8.828, 2.336]]}}, "run_times": ["melt and quench on a learned NEP in LAMMPS, and an anneal on PET-MAD-S 1.6, 6 runs (100 atoms): 838 to 1,051 s each on 4 vCPUs (AMD EPYC).", "r²SCAN+rVV10 relaxation in VASP, 6 runs (100 atoms): 551 to 1,561 s each on 16 vCPUs (AMD EPYC, Intel Xeon).", "r²SCAN response to a field in VASP, 4 runs (100 atoms): 1,511 to 2,165 s each on 16 vCPUs (AMD EPYC).", "r²SCAN+rVV10 force constants in VASP, 4 runs (100 atoms): 372 to 551 s each on 16 vCPUs (AMD EPYC, Intel Xeon).", "r²SCAN+rVV10 elastic constants in VASP, 6 runs (100 atoms): 614 to 1,094 s each on 16 vCPUs (AMD EPYC, Intel Xeon).", "HSE06 levels in VASP, 4 runs (100 atoms): 147 to 269 s each on 16 vCPUs (AMD EPYC).", "r²SCAN optical spectrum in VASP, 4 runs (100 atoms): 483 to 781 s each on 16 vCPUs (AMD EPYC, Intel Xeon)."]}